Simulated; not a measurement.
{"formula": "Bi", "space_group": "R-3m", "property": "relaxed structure and ground state", "method": {"name": "MS2", "program": "VASP 6.6.1", "in_general": "The crystal is relaxed with density functional theory in VASP, a plane-wave PAW code, using MS2, a meta-GGA functional, with spin. DFT starts from a learned potential's guess (PET-MAD or PET-OMat) where that lies near the starting structure, and from the starting structure too where the guess goes far. A few collinear magnetic orders are tried wherever a moment survives, and the relaxation keeps the starting symmetry unless such an order lowers it. All this is at 0 K, for perfectly ordered crystals, without zero-point energy, spin–orbit coupling, a Hubbard U or long-range dispersion forces. VASP gives the energies, forces and stresses, and our own optimiser moves the atoms and the cell, with the stress corrected for the finite cutoff. In our tests, runs on one structure settled in states up to 0.17 eV per atom apart, and volumes were up to 8% too small."}, "values": {"volume_Å3_per_atom": 34.03, "density_g_per_cm3": 10.2, "formation_energy_eV_per_atom": 0.0, "band_gap_eV": 0.0, "magnetic_order": "none"}, "structure": {"cell": {"a": 4.53, "c": 11.49}, "sites": [["Bi", "6c", 0, 0, 0.2374]], "relaxed_in": "MS2", "starting_structure": "a measured one from the Crystallography Open Database", "before_relaxation": {"space_group": "R-3m", "cell": {"a": 4.546, "c": 11.862}, "sites": [["Bi", "6c", 0, 0, 0.2339]]}}, "measured": ["Measured at 298 K: a = 4.546 Å and c = 11.862 Å (Schiferl and Barrett, Journal of Applied Crystallography, 1969; COD 9009658). The relaxed volume is 3.8% smaller. In the measured cell, the relaxed fractional coordinates put every atom within 0.05 Å of its measured place."], "notes_on_the_results": {"notes": ["Relaxed Bi: space group R-3m, 2 atoms in the primitive cell, 34.03 Å³ per atom, 10.20 g/cm³", "Neighbours: Bi has 6 Bi (3 at 3.08 and 3 at 3.42 Å) [octahedron, uneven bonds, angles 83 to 95°].", "Formation energy: 0.000 eV per atom, from rhombohedral Bi (space group R-3m).", "Magnetism: no moments survive from a start with parallel spins.", "Band gap (MS2): none, as the valence and conduction bands overlap, by at least 0.33 eV. The density of states at the Fermi level, averaged over about 0.1 eV, is 0.08 per eV per atom."]}, "run_times": {"this_calculation": ["VASP, MS2 single point (2 atoms, 4×4×4 k-mesh, spin-polarised, light settings): 29 s on 4 vCPUs (AMD EPYC).", "The learned potential PET-OMat, finite-difference Hessian to precondition DFT's relaxation, 3 runs (2 atoms): 9 to 11 s each on 4 vCPUs (AMD EPYC), summing to 29 s.", "VASP, MS2 relaxation, 3 runs (2 atoms): from 60 s (5×5×5 k-mesh, 3 steps) to 2.5 min (7×7×7 k-mesh, 5 steps) on 4 vCPUs, summing to 5.1 min.", "VASP, MS2 single point with band energies (2 atoms, 7×7×7 k-mesh, bands at 844 k-points): 10 min on 4 vCPUs (AMD EPYC).", "Together these used 64 vCPU-minutes."]}}